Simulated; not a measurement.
{"material": "amorphous Nb₀.₉Zr₀.₁O₂.₄₅ on monolayer WSe₂", "family": "amorphous insulators on monolayer channels", "design": {"channel": "WSe2", "host": "Nb", "guest": "Zr", "share": 0.1, "nitrogen": 0}, "what": "one cell of amorphous Nb₀.₉Zr₀.₁O₂.₄₅", "formula": "Nb26Zr3O71", "method": "Quenched from the melt with the learned potential PET-MAD, which also gave the vibrations, and relaxed with its cell in r²SCAN (our DFT code). The gap with vibrations is from one snapshot, so its difference from the gap at rest is noisy. A gap is at Γ. It passes over one filled level for every 20 anions, and up to as many empty ones that are spread over fewer than ten atoms. Our DFT code is version 0.2.0, and VASP is version 6.6.1, in our patched build r10. PET-MAD gives forces in two ways, as the gradient of its energy and by a quicker direct prediction, which needn't agree with it. This cell was quenched with the gradient, and the glasses in the method's own check against measurements with the direct forces. The optical permittivity is from r²SCAN in VASP.", "check_against_measurements": {"summary": "This method failed its check, against 20 barriers for holes by photoemission on MoS₂ and WS₂ of one or more layers. A change of insulator was 1.31 eV off (root mean square), where 0.5 was allowed and predicting no change gives 1.28. The values were 1.0 eV off, and the worst, one each of TiO₂ and ZnO, 2.5 eV. Three changes of channel on silica were 0.95 eV off, against 0.57. Six conduction edges by internal photoemission were from 0.4 eV too low to 1.4 eV too high. These figures are from before hydrogen was tethered to the anions in the melt. The channel's gap, which the barrier for electrons subtracts, is unchecked, as are the density, the permittivity and the bonds.", "properties": {}}, "caveats": ["By our own rule, a cell is partly crystallised if its cations' strongest Bragg peak is over half a perfect crystal's. Glassy ones have 0.15 to 0.4 of it, and some lie between.", "The hybrid's gaps of these glasses can miss those of real films by about 2 eV either way. Silica's is 9.9 eV against a measured 8.9 (Afanas'ev and Stesmans, 2000)."], "quench_ps": 13.8, "partly_crystallised": false, "density_g_cm3": 3.887, "optical_permittivity_zz": 3.967, "gap_ev": {"r2scan": 3.458, "hse06": 4.475, "dielectric_dependent_pbe0": 5.256, "dielectric_dependent_pbe0_with_vibrations": 5.011}, "cations": {"Nb": {"anions_around": 5.346, "median_bond_angstrom": 1.936}, "Zr": {"anions_around": 5.333, "median_bond_angstrom": 2.059}}, "largest_force_left_ev_angstrom": 0.045, "structure_from_learned_potential": {"lattice_angstrom": [[11.826, 0.0, 0.0], [0.0, 11.826, 0.0], [0.0, 0.0, 11.826]], "sites_fractional": [["Nb", 0.3788, 0.5338, 0.9829], ["Nb", 0.7583, 0.6757, 0.6439], ["Nb", 0.1407, 0.4653, 0.7834], ["Zr", 0.4906, 0.0154, 0.2263], ["Zr", 0.2199, 0.5611, 0.4995], ["O", 0.7077, 0.5388, 0.1062], ["O", 0.2932, 0.8531, 0.477], ["Nb", 0.5317, 0.0724, 0.5324], ["O", 0.8668, 0.6619, 0.7688], ["O", 0.0823, 0.7555, 0.0162], ["O", 0.4542, 0.9606, 0.5998], ["O", 0.2154, 0.4715, 0.6455], ["O", 0.644, 0.7015, 0.9453], ["Nb", 0.7178, 0.1607, 0.1291], ["O", 0.2694, 0.5874, 0.1015], ["O", 0.5684, 0.2031, 0.6262], ["O", 0.6754, 0.9989, 0.544], ["O", 0.0026, 0.1203, 0.3144], ["O", 0.0846, 0.6009, 0.8432], ["O", 0.1286, 0.7062, 0.4805], ["O", 0.4301, 0.7844, 0.7241], ["O", 0.172, 0.021, 0.4353], ["Nb", 0.9685, 0.7075, 0.8802], ["O", 0.9989, 0.4453, 0.7029], ["Nb", 0.3094, 0.9301, 0.9693], ["O", 0.7811, 0.3147, 0.7154], ["Nb", 0.9571, 0.2122, 0.1971], ["Nb", 0.6104, 0.4511, 0.195], ["O", 0.8247, 0.8303, 0.6183], ["O", 0.7313, 0.079, 0.7604], ["O", 0.7227, 0.681, 0.4814], ["O", 0.9916, 0.9117, 0.4537], ["O", 0.9223, 0.02, 0.8408], ["O", 0.4561, 0.4829, 0.1766], ["O", 0.8746, 0.1605, 0.0694], ["Zr", 0.7502, 0.5175, 0.4248], ["Nb", 0.6371, 0.7644, 0.325], ["O", 0.6252, 0.6082, 0.3042], ["O", 0.1519, 0.8232, 0.2651], ["O", 0.4355, 0.6686, 0.9331], ["Nb", 0.6645, 0.2134, 0.7503], ["O", 0.3208, 0.3379, 0.0687], ["O", 0.3527, 0.2154, 0.8958], ["O", 0.1384, 0.3398, 0.8833], ["O", 0.4606, 0.9036, 0.9279], ["Nb", 0.3007, 0.418, 0.2317], ["Nb", 0.7763, 0.9615, 0.8833], ["Nb", 0.7572, 0.6842, 0.0485], ["O", 0.8995, 0.6248, 0.0047], ["O", 0.6312, 0.3066, 0.1186], ["Nb", 0.0688, 0.9886, 0.7877], ["O", 0.2169, 0.9216, 0.845], ["O", 0.8387, 0.8242, 0.9485], ["Nb", 0.279, 0.1512, 0.3925], ["O", 0.6523, 0.883, 0.8145], ["O", 0.7968, 0.2039, 0.2554], ["O", 0.8554, 0.3787, 0.465], ["O", 0.0252, 0.8321, 0.797], ["O", 0.6526, 0.4022, 0.3361], ["Nb", 0.4141, 0.7939, 0.5583], ["Nb", 0.8992, 0.3589, 0.6127], ["O", 0.785, 0.521, 0.6034], ["O", 0.4881, 0.1413, 0.0935], ["O", 0.5334, 0.7852, 0.4594], ["O", 0.3322, 0.0515, 0.279], ["O", 0.3026, 0.5145, 0.3595], ["Nb", 0.4608, 0.2635, 0.9939], ["O", 0.7319, 0.7622, 0.1796], ["Nb", 0.8159, 0.9339, 0.4982], ["O", 0.2882, 0.5018, 0.8644], ["O", 0.0992, 0.2152, 0.1002], ["O", 0.2705, 0.0661, 0.0308], ["O", 0.9879, 0.2337, 0.5952], ["O", 0.3554, 0.6484, 0.5565], ["O", 0.5876, 0.2385, 0.8845], ["O", 0.075, 0.4816, 0.4325], ["O", 0.1499, 0.4183, 0.2164], ["O", 0.6595, 0.038, 0.1985], ["O", 0.2905, 0.8261, 0.0857], ["Nb", 0.1708, 0.7179, 0.1322], ["Nb", 0.0343, 0.1065, 0.4855], ["Nb", 0.1937, 0.2149, 0.9747], ["O", 0.0696, 0.6237, 0.2173], ["O", 0.074, 0.0286, 0.639], ["O", 0.3301, 0.2831, 0.3051], ["O", 0.1424, 0.2241, 0.446], ["O", 0.8733, 0.0842, 0.4967], ["O", 0.9438, 0.3672, 0.2206], ["O", 0.6242, 0.6829, 0.7161], ["Nb", 0.1382, 0.8513, 0.4174], ["Nb", 0.5338, 0.7789, 0.8419], ["O", 0.7135, 0.0461, 0.9905], ["Nb", 0.012, 0.4961, 0.2929], ["O", 0.8709, 0.5651, 0.323], ["O", 0.3762, 0.1545, 0.5087], ["O", 0.7562, 0.8721, 0.3681], ["O", 0.5365, 0.0743, 0.3757], ["O", 0.1205, 0.12, 0.873], ["O", 0.4956, 0.4271, 0.9649], ["O", 0.5267, 0.8483, 0.2467]]}, "structure_after_r2scan": {"lattice_angstrom": [[11.863, 0.338, 0.191], [0.338, 12.064, 0.236], [0.191, 0.236, 11.435]], "sites_fractional": [["Nb", 0.3834, 0.5331, 0.9842], ["Nb", 0.7708, 0.6774, 0.6409], ["Nb", 0.1532, 0.4568, 0.7831], ["Zr", 0.5013, 0.0275, 0.2321], ["Zr", 0.2178, 0.5733, 0.5005], ["O", 0.7139, 0.5318, 0.11], ["O", 0.2787, 0.8629, 0.502], ["Nb", 0.5094, 0.0733, 0.5553], ["O", 0.8714, 0.6569, 0.7685], ["O", 0.0753, 0.7456, 0.0175], ["O", 0.4459, 0.9557, 0.621], ["O", 0.2294, 0.4658, 0.6417], ["O", 0.6485, 0.6986, 0.9548], ["Nb", 0.7003, 0.1711, 0.1147], ["O", 0.2624, 0.5783, 0.1058], ["O", 0.5562, 0.1933, 0.6545], ["O", 0.6635, 0.0039, 0.5581], ["O", 0.9802, 0.1246, 0.2997], ["O", 0.0839, 0.5907, 0.834], ["O", 0.1232, 0.7182, 0.4974], ["O", 0.431, 0.7721, 0.7347], ["O", 0.165, 0.0254, 0.4177], ["Nb", 0.9741, 0.7003, 0.8799], ["O", 0.0098, 0.4256, 0.7044], ["Nb", 0.3096, 0.9082, 0.9632], ["O", 0.7802, 0.3132, 0.6878], ["Nb", 0.936, 0.2224, 0.1777], ["Nb", 0.6074, 0.4582, 0.2011], ["O", 0.8239, 0.8283, 0.6132], ["O", 0.7492, 0.0787, 0.7636], ["O", 0.729, 0.6875, 0.4733], ["O", 0.9836, 0.921, 0.4449], ["O", 0.93, 0.0014, 0.8598], ["O", 0.458, 0.5037, 0.1714], ["O", 0.8549, 0.1753, 0.046], ["Zr", 0.753, 0.5269, 0.4163], ["Nb", 0.6382, 0.7705, 0.3295], ["O", 0.6212, 0.6184, 0.3065], ["O", 0.1527, 0.8147, 0.2701], ["O", 0.4409, 0.6637, 0.9363], ["Nb", 0.6759, 0.2122, 0.7513], ["O", 0.3484, 0.3545, 0.0858], ["O", 0.3575, 0.2189, 0.9103], ["O", 0.1536, 0.3268, 0.8771], ["O", 0.4646, 0.893, 0.9301], ["Nb", 0.3025, 0.427, 0.2398], ["Nb", 0.777, 0.9524, 0.8872], ["Nb", 0.7669, 0.6754, 0.0564], ["O", 0.9081, 0.6112, 0.0099], ["O", 0.6064, 0.3206, 0.1226], ["Nb", 0.0677, 0.9725, 0.7797], ["O", 0.2165, 0.9072, 0.836], ["O", 0.8405, 0.8092, 0.9496], ["Nb", 0.2745, 0.1572, 0.391], ["O", 0.6582, 0.8806, 0.8144], ["O", 0.7809, 0.2363, 0.2341], ["O", 0.8875, 0.3993, 0.4375], ["O", 0.0274, 0.82, 0.7842], ["O", 0.6511, 0.4124, 0.3494], ["Nb", 0.4053, 0.7921, 0.569], ["Nb", 0.9112, 0.3677, 0.6026], ["O", 0.8027, 0.5237, 0.5948], ["O", 0.5143, 0.1448, 0.0918], ["O", 0.5262, 0.7909, 0.4622], ["O", 0.3368, 0.0729, 0.2664], ["O", 0.3027, 0.5346, 0.3551], ["Nb", 0.4662, 0.2753, 0.9963], ["O", 0.745, 0.7578, 0.1857], ["Nb", 0.8013, 0.9451, 0.499], ["O", 0.2851, 0.5037, 0.8704], ["O", 0.0894, 0.2023, 0.0819], ["O", 0.2733, 0.0461, 0.02], ["O", 0.983, 0.2329, 0.5769], ["O", 0.3526, 0.6523, 0.5575], ["O", 0.6176, 0.2374, 0.901], ["O", 0.0767, 0.4917, 0.451], ["O", 0.1526, 0.4154, 0.235], ["O", 0.6713, 0.0617, 0.2209], ["O", 0.2832, 0.8062, 0.0809], ["Nb", 0.1603, 0.7053, 0.1416], ["Nb", 0.0209, 0.107, 0.4659], ["Nb", 0.1898, 0.1865, 0.9579], ["O", 0.068, 0.615, 0.2345], ["O", 0.0609, 0.0207, 0.6282], ["O", 0.3382, 0.2967, 0.3275], ["O", 0.1288, 0.2248, 0.4172], ["O", 0.861, 0.089, 0.4954], ["O", 0.9529, 0.3699, 0.206], ["O", 0.6348, 0.6841, 0.7155], ["Nb", 0.1321, 0.8587, 0.4223], ["Nb", 0.5461, 0.7737, 0.8447], ["O", 0.711, 0.027, 0.0031], ["Nb", 0.0055, 0.4813, 0.31], ["O", 0.8684, 0.5716, 0.3013], ["O", 0.3508, 0.1469, 0.5279], ["O", 0.7458, 0.8835, 0.3699], ["O", 0.5217, 0.0737, 0.3935], ["O", 0.1221, 0.1081, 0.851], ["O", 0.4983, 0.4262, 0.9385], ["O", 0.5362, 0.8632, 0.2405]]}, "run_times": ["r²SCAN and HSE06 on the channel in our DFT code, 2 runs (3 to 12 atoms): 24 to 45 s each on 16 vCPUs (AMD EPYC, Intel Xeon).", "melt and quench of the film with PET-MAD, 16 runs (126 atoms): 1,323 to 2,198 s each on 4 vCPUs (AMD EPYC, Intel Xeon).", "relaxation of the sheet on the film with PET-MAD and D3, 16 runs (162 atoms): 362 to 617 s each on 4 vCPUs (AMD EPYC).", "r²SCAN+rVV10 relaxation of the stack in our DFT code, 16 runs (162 atoms): 83 to 494 s each on 16 vCPUs (AMD EPYC, Intel Xeon).", "melt, quench and vibrations of the glass with PET-MAD, on its energy's gradient, 6 runs (100 atoms): 3,254 to 3,373 s each on 4 vCPUs (AMD EPYC).", "r²SCAN relaxation of the glass in our DFT code, 6 runs (100 atoms): 130 to 1,316 s each on 16 vCPUs (AMD EPYC, Intel Xeon).", "levels of the glass in our DFT code, once with HSE06 and twice with dielectric-dependent PBE0, 6 runs (100 atoms): 239 to 862 s each on 16 vCPUs (AMD EPYC, Intel Xeon)."]}